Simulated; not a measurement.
{"kind": "a ferroelectric domain wall in a random alloy", "material": "Al₀.₉₁₇Sc₀.₀₈₃N", "phase": "wurtzite (P6₃mc), whose non-polar parent has flat hexagonal layers. That phase is assumed, and needn't be the stable one, nor switch in practice", "condition": "on its own relaxed lattice", "wall": "180° wall on (10-10), the zigzag inversion boundary IDB*", "method": "Plane-wave PAW DFT at 0 K, with no applied field and no zero-point energy, in the DFT code, whose builds are named with the runs below. The main method is r²SCAN+rVV10, on whose forces the structures were relaxed. The periodic cell has 216 sites and two walls, and is 24 Å long. It holds one random arrangement (number 1), with the guests spread evenly over the planes, and its lattice is the single domain's, relaxed in the host's shape. The wall's energy is the mean of four walls, from two cells in which the domains have changed places, so that the alloy's local preference for either domain cancels. One wall was then put at four places, 2.7 Å apart, which climbing elastic bands join, with the wall held flat, so that all the rows of atoms in one plane reverse together. A wall that moves row by row meets lower barriers. The learned potential PET-MAD proposed starts and steps. It relaxed 6 shaken copies of each single domain, 11 of each place of the wall and several starting paths for each band, and DFT tried the lowest. A copy of a single domain in which a row had reversed wasn't counted, though in a rich alloy one can be lower. The values in r²SCAN, PBEsol, LDA and HSE06 are single points on the main method's structures, stretched as each one's lattice of the pure host is, which tend to agree better than separate relaxations would. In a rich alloy the pure host's stretch leaves the other methods under stress. The DFT code's energies are on a shifted 2×2×1 k-mesh, at a cutoff of 540 eV (510 in HSE06). Its search for lower electronic states was on for each of those points, which were closed shells, without spin.", "numerical_checks": "One arrangement in a small cell is only a sample. Along one series of AlScN the wall's energy strayed from a smooth trend by up to about 20%. Barriers hold only for the cell that is named, since in AlN eight lone defects' effects on one changed by 100% of their mean size, on average, in a cell of twice the area.", "series": ["The 180° wall on (10-10), the zigzag inversion boundary IDB*, in AlN alloyed with Sc, in arrangement 1, changing the share of its Al that is replaced", "The 180° wall on (10-10), the zigzag inversion boundary IDB*, in AlN with about 8% of its Al replaced, in arrangement 1, changing the guests"], "lab_check": "No measured barrier or binding energy was found, nor any directly measured wall energy, so those are unchecked. The main method met five of six marks on walls' structure and gap, which were set beforehand. At GaN's (10-10) wall one domain's Ga layers lie 7.5 pm along c from the other's N layers, against a measured 8 ± 1 (7% less), and the wall expands by 4.7 pm, against 0 ± 4, which is the miss (1.7% of the planes' spacing; Labat et al., doi:10.1021/acsnano.5b03857). That plane is lower than (11-20), as is seen. The gap there is unchanged within 0.4%, where luminescence suggests a fall of 0.55% (arXiv:1607.04036). That met its mark only barely, so small changes of a gap shouldn't be trusted. In GaN with 31% Sc, the steps between facing columns are 2% larger for the metals, and 15% smaller for N, than those imaged in a film that its authors modelled at that share (arXiv:2312.08645).", "wall_energy_mJ_per_m2": {"r²SCAN+rVV10": 214, "r²SCAN": 204, "PBEsol": 209, "LDA": 220, "HSE06": 205}, "mean_barrier_of_the_three_steps_in_both_directions_mJ_per_m2": {"r²SCAN+rVV10": 512, "r²SCAN": 512, "PBEsol": 465, "LDA": 489, "HSE06": 507}, "agreement": "The methods agree on the sign of the wall's energy, and span 7% of the largest value. The methods agree on the sign of the mean barrier to one step of the wall, and span 9% of the largest value.", "frame": "The wall lies in the xy plane, with the domain A above it and B below, and a step moves it upwards, so that B grows. From the non-polar parent, A's cations are shifted against its anions towards +x, and B's towards −x, and at a 90° wall both towards +z as well. A row is a line of atoms along x.", "steps": [{"band": 1, "cations_in_the_rows_that_reverse": {"Al": 11, "Sc": 1}, "barrier_upwards_and_downwards_eV": {"r²SCAN+rVV10": [2.858, 3.149], "r²SCAN": [2.871, 3.155], "PBEsol": [2.617, 2.878], "LDA": [2.703, 2.976], "HSE06": [2.835, 3.121]}}, {"band": 2, "cations_in_the_rows_that_reverse": {"Al": 11, "Sc": 1}, "barrier_upwards_and_downwards_eV": {"r²SCAN+rVV10": [2.944, 2.984], "r²SCAN": [2.95, 2.989], "PBEsol": [2.688, 2.719], "LDA": [2.778, 2.812], "HSE06": [2.909, 2.944]}}, {"band": 3, "cations_in_the_rows_that_reverse": {"Al": 11, "Sc": 1}, "barrier_upwards_and_downwards_eV": {"r²SCAN+rVV10": [3.107, 3.005], "r²SCAN": [3.112, 3.011], "PBEsol": [2.831, 2.742], "LDA": [2.93, 2.84], "HSE06": [3.069, 2.966]}}], "in_r²SCAN+rVV10": {"lattice_Å": {"a": 3.141, "c": 4.993}, "shift_between_the_domains_as_a_share_of_the_pure_host's": 0.987, "wall's_area_in_the_cell_Å2": 94.1, "pure_host's_wall_energy_mJ_per_m2": 257, "bonds_and_charges": {"about": "An ion's neighbours are the counter-ions within 1.27 times the mean of its three shortest bonds.", "in_a_single_domain": {"Al": {"ions_by_number_of_neighbours": {"4": 99}, "shortest_mean_longest_bond_Å": [1.855, 1.895, 1.96], "least_and_most_Bader_charge": [2.5, 2.5]}, "N": {"least_and_most_Bader_charge": [-2.5, -2.17]}, "Sc": {"ions_by_number_of_neighbours": {"4": 9}, "shortest_mean_longest_bond_Å": [2.022, 2.054, 2.085], "least_and_most_Bader_charge": [1.88, 1.89]}}, "within_2.9_Å_of_the_walls": {"Al": {"ions_by_number_of_neighbours": {"4": 44}, "shortest_mean_longest_bond_Å": [1.846, 1.889, 2.0], "least_and_most_Bader_charge": [2.49, 2.51]}, "N": {"least_and_most_Bader_charge": [-2.51, -2.33]}, "Sc": {"ions_by_number_of_neighbours": {"4": 4}, "shortest_mean_longest_bond_Å": [2.02, 2.058, 2.138], "least_and_most_Bader_charge": [1.89, 1.89]}}}}, "gap_on_the_k-mesh,_which_misses_Γ,_in_a_single_domain_and_with_the_walls_eV": {"r²SCAN+rVV10": [4.95, 4.83], "HSE06": [5.86, 5.73]}, "structure_in_r²SCAN+rVV10": {"about": "The atoms within 2.9 Å of the plane where the domains were joined, in Å.", "cell": [[9.986, 0.0, 0.0], [0.0, 9.422, 0.0], [0.044, 1.567, 24.535]], "atoms": ["Al -0.339 6.219 -1.853", "N 2.716 6.275 -1.844", "Al -0.345 0.054 -1.849", "N 2.707 -0.016 -1.772", "Al -0.367 3.152 -1.815", "N 2.745 3.168 -1.815", "Al 4.631 6.267 -1.774", "N 7.784 6.125 -1.915", "Al 4.630 0.013 -1.751", "N 7.781 0.150 -1.907", "Al 4.634 3.147 -1.809", "N 7.727 3.148 -1.852", "Al 2.093 7.814 -0.970", "N 0.098 7.848 -0.962", "Al 2.139 1.610 -0.970", "N 0.223 1.589 -0.960", "Al 2.167 4.712 -0.929", "N 0.249 4.699 -0.933", "Sc 7.334 7.847 -0.929", "N 5.196 7.845 -0.898", "Al 7.143 1.613 -0.978", "N 5.213 1.593 -0.917", "Al 7.125 4.675 -0.975", "N 5.199 4.699 -0.918", "Al 0.266 7.815 0.951", "N 2.159 7.704 0.876", "Al 0.305 1.613 0.931", "N 2.209 1.711 0.885", "Al 0.337 4.707 0.959", "N 2.258 4.708 0.958", "Al 5.356 7.844 0.990", "N 7.274 7.848 1.129", "Al 5.360 1.591 0.957", "N 7.291 1.591 0.910", "Al 5.324 4.709 0.958", "N 7.249 4.702 0.907", "Sc 2.763 9.417 1.798", "N -0.201 9.435 1.840", "Al 2.849 3.171 1.823", "N -0.266 3.155 1.836", "Al 2.833 6.250 1.812", "N -0.267 6.254 1.853", "Al 7.850 9.479 1.846", "N 4.827 9.439 1.820", "Al 7.832 3.157 1.806", "N 4.750 3.143 1.837", "Al 7.828 6.215 1.843", "N 4.723 6.276 1.822"]}, "run_times": ["r²SCAN+rVV10 relaxation of the unit cell, with starts or steps proposed by the learned potential PET-MAD, and its Berry phases (4 atoms): 26 s on 8 vCPUs (AMD EPYC).", "r²SCAN+rVV10 relaxations and elastic bands of a clean wall in the DFT code, with starts or steps proposed by the learned potential PET-MAD (36 atoms): 259 s on 8 vCPUs (AMD EPYC).", "r²SCAN+rVV10 single points, with a search for lower electronic states, 2 runs (36 to 216 atoms): 39 to 1,497 s each on 8 vCPUs (AMD EPYC).", "r²SCAN+rVV10 relaxations of the alloy's two single domains, in the DFT code, with starts or steps proposed by the learned potential PET-MAD (216 atoms): 251 s on 8 vCPUs (AMD EPYC).", "r²SCAN+rVV10 relaxations of the alloy with the wall at one place, in the DFT code, with starts or steps proposed by the learned potential PET-MAD, 5 runs (216 atoms): 131 to 160 s each on 8 vCPUs (AMD EPYC).", "r²SCAN+rVV10 elastic bands of one step of the wall, in the DFT code, with starts or steps proposed by the learned potential PET-MAD, 3 runs (216 atoms): 1,133 to 1,307 s each on 8 vCPUs (AMD EPYC).", "r²SCAN relaxation of the unit cell, with starts or steps proposed by the learned potential PET-MAD, and its Berry phases (4 atoms): 22 s on 8 vCPUs (AMD EPYC).", "r²SCAN single points, with a search for lower electronic states (216 atoms): 1,225 s on 8 vCPUs (AMD EPYC).", "PBEsol relaxation of the unit cell, with starts or steps proposed by the learned potential PET-MAD, and its Berry phases (4 atoms): 20 s on 8 vCPUs (AMD EPYC).", "PBEsol single points, with a search for lower electronic states (216 atoms): 241 s on 8 vCPUs (AMD EPYC).", "LDA relaxation of the unit cell, with starts or steps proposed by the learned potential PET-MAD, and its Berry phases (4 atoms): 17 s on 8 vCPUs (AMD EPYC).", "LDA single points, with a search for lower electronic states (216 atoms): 259 s on 8 vCPUs (AMD EPYC).", "HSE06 relaxation of the unit cell, with starts or steps proposed by the learned potential PET-MAD (4 atoms): 19 s on 8 vCPUs (AMD EPYC).", "HSE06 single points, with a search for lower electronic states (216 atoms): 128 s on one H200."]}